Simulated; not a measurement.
{"formula": "ZnInPS", "space_group": "R3m", "property": "lattice thermal conductivity", "of": {"temperature_K": 300}, "method": {"name": "the phonons' Boltzmann equation with three-phonon, four-phonon and isotope scattering, and wave-like tunnelling between branches, on forces from r²SCAN", "program": "The DFT code, phono3py 4.13 and FourPhonon 1.3, with our own scripts for the force constants", "known_error": "In our test of r²SCAN near 300 K on 44 crystals that are bonded in three dimensions, it lay typically 13% above single crystals' measured values and 50% above polycrystals', and one in ten was off by a factor of 2."}, "notes": ["The crystal is taken as perfectly ordered, and any mixing of its elements on one kind of site, as in a solid solution, would usually lower the conductivity, and greatly if their masses differ widely.", "The conductivity is a mean over directions, for the perfect lattice as it is at 0 K, whether or not that survives to this temperature.", "The force constants were fitted to the forces in 150 randomly displaced supercells, with Born charges found by perturbation theory with r²SCAN.", "The strongest bonds set the cubic forces' share, which says little of a loosely held atom.", "The carriers' medians are weighted by the heat that each mode carries, and that of the free path needn't be the product of the other two. These medians follow whichever modes still carry the heat, so more scattering can raise them.", "Branches are counted from the lowest at each wavevector.", "The phonons' mesh has 3,249 wavevectors, and a listed mode's share of the heat is that of all its equivalent wavevectors together. The modes nearest Γ also stand for the longer waves that the mesh misses, so their shares, and those of the lowest frequencies, depend on the mesh.", "Tunnelling between branches is in the conductivity, and is left out of the shares of the heat and of the medians.", "The grains' walls are taken to scatter every phonon. The values by axis within one grain have the bulk crystal's tunnelling.", "Wavevectors q are in the reciprocal axes of the conventional cell.", "The remaining notes are on the crystal's structure and ground state.", "The gap in r²SCAN is typically 20 to 30% too narrow, by our tests."], "structure": {"cell": {"a": 4.033, "c": 19.538}, "sites": [["Zn", "3a", 0, 0, 0], ["In", "3a", 0, 0, 0.4977], ["P", "3a", 0, 0, 0.1196], ["S", "3a", 0, 0, 0.6279]], "relaxed_in": "r²SCAN", "starting_structure": "a calculated one from the Alexandria database"}, "values": {"conductivity_W_per_m_K": 13, "conductivity_by_axis_W_per_m_K": {"a": 12, "b": 12, "c": 15}, "isotopically_pure_conductivity_W_per_m_K": 13, "conductivity_in_100_nm_grains_W_per_m_K": 5.5, "conductivity_by_axis_within_one_100_nm_grain_W_per_m_K": {"a": 5.7, "b": 5.7, "c": 5.0}, "frequency_below_which_heat_is_carried_in_100_nm_grains_cm-1": {"50%": 61, "90%": 104}, "percent_of_heat_by_the_lowest_three_branches_in_100_nm_grains": 72, "lattice_thermal_diffusivity_mm2_per_s": 8.1, "isochoric_heat_capacity_MJ_per_m3_K": 1.64, "heat_carriers": {"median_free_path_nm": 170, "median_speed_km_per_s": 2.5, "median_lifetime_ps": 64, "percent_of_heat_capacity_that_carries_half_the_heat": 0.9}, "frequency_below_which_heat_is_carried_cm-1": {"50%": 43, "90%": 89}, "percent_of_heat_by_frequency_cm-1": {"0 to 20": 13, "20 to 40": 34, "40 to 60": 27, "60 to 80": 14, "80 to 100": 7, "100 to 120": 3, "over 120": 2}, "percent_of_heat_by_branch": {"1": 36, "2": 30, "3": 20, "4": 4, "5": 9, "6": 1, "7 to 12": 1}, "modes_that_carry_the_most_heat": [{"branch": 3, "at": "q = (0, 0, 1/3)", "equivalent_wavevectors": 2, "frequency_cm-1": 32, "speed_km_per_s": 5.5, "lifetime_ps": 350, "percent_of_heat": 4.8}, {"branch": 3, "at": "q = (1/19, 0, 1/3)", "equivalent_wavevectors": 6, "frequency_cm-1": 36, "speed_km_per_s": 4.8, "lifetime_ps": 200, "percent_of_heat": 4.8}, {"branch": 1, "at": "q = (1/19, 0, 0)", "equivalent_wavevectors": 6, "frequency_cm-1": 13, "speed_km_per_s": 2.6, "lifetime_ps": 550, "percent_of_heat": 4.0}, {"branch": 2, "at": "q = (1/19, 0, 0)", "equivalent_wavevectors": 6, "frequency_cm-1": 14, "speed_km_per_s": 2.8, "lifetime_ps": 360, "percent_of_heat": 2.9}, {"branch": 3, "at": "q = (0, 1/19, 1/3)", "equivalent_wavevectors": 6, "frequency_cm-1": 38, "speed_km_per_s": 4.9, "lifetime_ps": 90, "percent_of_heat": 2.2}, {"branch": 1, "at": "q = (1/19, 0, 1/3)", "equivalent_wavevectors": 6, "frequency_cm-1": 21, "speed_km_per_s": 2.8, "lifetime_ps": 260, "percent_of_heat": 2.1}, {"branch": 3, "at": "q = (1/19, 0, 0)", "equivalent_wavevectors": 6, "frequency_cm-1": 26, "speed_km_per_s": 5.2, "lifetime_ps": 73, "percent_of_heat": 2.1}, {"branch": 1, "at": "q = (0, 1/19, 1/3)", "equivalent_wavevectors": 6, "frequency_cm-1": 17, "speed_km_per_s": 2.1, "lifetime_ps": 430, "percent_of_heat": 2.0}], "heat_capacity_weighted_anharmonic_linewidth_percent_of_frequency": 2.0, "cubic_forces_at_classical_thermal_displacements_percent_of_harmonic": 19, "four_phonon_percent_of_heat_carrying_phonons_scattering": 15, "tunnelling_percent_of_conductivity": 1}, "ground_state": {"method": "r²SCAN", "program": "dft", "energy_above_hull_meV_per_atom": 67, "magnetic_order": "none"}, "notes_on_the_results": {"notes": ["The conductivity would be 19% higher without four-phonon scattering, and unchanged in the relaxation-time approximation.", "Our own correction for the longest sound waves, which phono3py's mesh samples poorly, gives 13% of the conductivity.", "By the fitted force constants, the lowest optical mode at Γ is 61 cm⁻¹, moving the atoms mostly perpendicular to c, with 47% of its kinetic energy on Zn, 33% on In and 13% on S; and the lowest mode of the waves that double the cell, at q = (0, 0, 3/2), is 43 cm⁻¹, moving the atoms mostly perpendicular to c, with 70% of its kinetic energy on In, 17% on P and 10% on Zn.", "A separate calculation of its harmonic spectrum, by frozen waves, found no imaginary mode at its own wavevectors."]}, "run_times": {"this_property": ["Drawing of randomly displaced supercells: 1 s on 4 vCPUs (AMD EPYC).", "r²SCAN single point, 20 runs: from 7 s (32 atoms, 12 k-points) to 35 s (32 atoms, 24 k-points) on 16 vCPUs (AMD EPYC), summing to 3.9 min.", "r²SCAN single point, 134 runs: from 5 s (16 atoms, 2×2×2 k-mesh) to 23 s (28 atoms, 12 k-points) on 4 vCPUs (AMD EPYC), summing to 31 min.", "r²SCAN DFPT permittivity and Born charges with their ground state (4 atoms, 256 k-points, 864-point k-mesh for the density and further k-points of its own for the field's response): 45 s on 4 vCPUs (AMD EPYC).", "phono3py and FourPhonon, phonon Boltzmann transport with three-phonon scattering and randomly sampled four-phonon processes, after a fit of force constants to given forces (4 atoms, 3,249 three-phonon q-points): 2.9 min on 16 vCPUs (Intel Xeon).", "Together these used 3.9 vCPU-hours."]}}